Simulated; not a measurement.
{"formula": "ThCoSi3", "space_group": "I4mm", "property": "plasma frequency and Fermi velocity", "method": {"name": "r²SCAN", "program": "The DFT code and BoltzTraP2 26.3.1", "known_error": "In our tests on 28 metals, its plasma frequencies missed the measured ones by 13% in the median and were mostly too high, most of all in the magnets Fe and FeSn, at 1.7 and 2.6 times the measured."}, "notes": ["BoltzTraP2 interpolated the bands from 264 irreducible k-points. The sums over the Fermi surface are at 300 K, without spin–orbit coupling. The plasma frequency is Drude's, unscreened. All electrons are taken to have one mean free path λ, which isn't calculated. Correlations that make electrons heavier are left out."], "values": {"plasma_frequency_eV": 3.7, "rms_fermi_velocity_1e5_m_per_s": 5.29, "resistivity_times_mean_free_path_1e-16_ohm_m2": 20.8, "lowest_plasma_frequency_eV": 2.56, "highest_plasma_frequency_eV": 4.15, "resistivity_times_mean_free_path_along_best_axis_1e-16_ohm_m2": 17.6, "resistivity_times_mean_free_path_along_worst_axis_1e-16_ohm_m2": 32.5}, "structure": {"cell": {"a": 4.158, "c": 9.441}, "sites": [["Th", "2a", 0, 0, 0], ["Co", "2a", 0, 0, 0.3393], ["Si", "2a", 0, 0, 0.5798], ["Si", "4b", 0, 0.5, 0.2409]], "relaxed_in": "r²SCAN", "starting_structure": "a calculated one from the Materials Project"}, "ground_state": {"method": "r²SCAN", "program": "dft", "energy_above_hull_meV_per_atom": 0, "magnetic_order": "none"}, "notes_on_the_results": {"notes": ["The plasma frequency is 4.15 eV in the ab plane and 2.56 along c, with a root mean square of 3.70.", "The resistivity times λ is 17.6 × 10⁻¹⁶ Ω m² in the ab plane and 32.5 along c, with a harmonic mean of 20.8."]}, "run_times": {"this_property": ["r²SCAN single point with band energies, 3 runs (5 atoms, 600 k-points): from 9 s (bands at 89 k-points) to 17 s (bands at 320 k-points) on 4 vCPUs (AMD EPYC), summing to 40 s.", "BoltzTraP2, band interpolation and Boltzmann transport, 2 runs (5 atoms, 4 bands): 7 s (89 irreducible k-points) and 7 s (264 irreducible k-points) on 4 vCPUs (Intel Xeon).", "Together these used 3.6 vCPU-minutes."]}}